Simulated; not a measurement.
{"formula": "IrP3", "space_group": "Im-3", "property": "effective masses", "method": {"name": "r²SCAN without spin–orbit coupling or phonons, as the bare bands' conductivity masses, averaged over each edge's carriers at 300 K", "program": "The DFT code and BoltzTraP2 26.3.1"}, "notes": ["The distance to the next band is the least at one k-point, among the states within 0.1 eV of the edge.", "Spin–orbit coupling on its heavy atoms can change the masses markedly.", "Coordinates of k are in the reciprocal axes of the conventional cell."], "caution": "Some of these results are doubtful; see the notes after them.", "values": {"electron_mass_mₑ": 0.89, "electron_density_of_states_mass_mₑ": 3.3, "effective_density_of_conduction_states_at_300_K_per_cm3": 1.5e+20, "conduction_bottom_at": "near k = (0.28, 0, 0)", "distance_to_the_next_conduction_band_eV": 0.22, "hole_mass_mₑ": 0.16, "hole_density_of_states_mass_mₑ": 0.15, "effective_density_of_valence_states_at_300_K_per_cm3": 1.5e+18, "valence_top_at": "Γ", "distance_to_the_next_valence_band_eV": 1.67}, "structure": {"cell": {"a": 8.043}, "sites": [["Ir", "8c", 0.25, 0.25, 0.25], ["P", "24g", 0, 0.1393, 0.3542]], "relaxed_in": "r²SCAN", "starting_structure": "a calculated one from the Materials Project"}, "ground_state": {"method": "r²SCAN", "program": "dft", "energy_above_hull_meV_per_atom": 0, "magnetic_order": "none"}, "notes_on_the_results": {"notes": ["The gap of these bands, 0.31 eV, is well under HSE06's with spin–orbit coupling, 0.79, so a light band's mass is probably too light.", "The remaining notes are on the crystal's structure and ground state.", "In r²SCAN, a gap as narrow as this crystal's is often half the real one, or less."], "on_the_method": {"known_error": "These bands' gap is far from HSE06's, which our tests don't cover, and a light band's mass can then be off by a factor of two or more."}}, "run_times": {"this_property": ["r²SCAN single point with band energies, 2 runs (16 atoms, 5×5×5 k-mesh): 5 s (bands at 18 k-points) and 7 s (bands at 1 k-point) on 4 vCPUs.", "r²SCAN single point with band energies, 5 runs (16 atoms, 5×5×5 k-mesh): from 13 s (bands at 253 k-points) to 32 s (bands at 320 k-points) on 16 vCPUs, summing to 1.9 min.", "BoltzTraP2, band interpolation and Boltzmann transport (16 atoms, 6 bands, 605 irreducible k-points): 11 s on 4 vCPUs (Intel Xeon).", "Together these used 32 vCPU-minutes."]}}